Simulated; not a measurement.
{"formula": "C3H9N3O3", "space_group": "P-1", "property": "refractive index and optical absorption", "method": {"name": "r²SCAN+rVV10 by independent particles, moved to HSE06's gap, without excitons, local fields, phonons or spin–orbit coupling", "program": "dft", "known_error": "In our tests on three crystals of molecules or rare-gas atoms the refractive index was 6 to 9% too high, partly because their relaxed cells are denser than the measured ones."}, "notes": ["Local fields, which are strong in a molecule or a molecular ion, would lower the index most along its bonds, and can halve the birefringence, though they hardly changed a carbonate's.", "The nitrate ion also absorbs light near 4.1 eV, by an excitation within the ion, which a band gap leaves out (in water at 303 nm: Holliman et al., 2017, Sci. Rep. 7, 11105).", "The onsets rest on HSE06's gap, which is too narrow in such crystals, and leave out excitons, which lower a real edge and so take back much of that error, or reverse it. In our two tests, that gap lay 0.3 and 0.4 eV above the measured edge of absorption.", "Coordinates of k are in the reciprocal axes of the conventional cell.", "The remaining notes are on the crystal's structure and ground state.", "In a crystal of molecules, the gap in r²SCAN+rVV10 was typically 35 to 45% narrower than by G₀W₀ in our tests."], "caution": "Some of these results are doubtful; see the notes after them.", "structure": {"cell": {"a": 6.54, "b": 6.637, "c": 7.943, "alpha": 72.24, "beta": 86.01, "gamma": 82.38}, "sites": [["C", "2i", 0.0382, 0.1616, 0.1956], ["C", "2i", 0.1861, 0.3034, 0.2187], ["C", "2i", 0.2, 0.283, 0.415], ["H", "2i", 0.0062, 0.8627, 0.1901], ["H", "2i", 0.0496, 0.3269, 0.4706], ["H", "2i", 0.1335, 0.4674, 0.1449], ["H", "2i", 0.2065, 0.6146, 0.8194], ["H", "2i", 0.2611, 0.919, 0.2011], ["H", "2i", 0.2649, 0.8649, 0.8251], ["H", "2i", 0.2569, 0.1206, 0.4907], ["H", "2i", 0.3372, 0.2609, 0.1642], ["H", "2i", 0.3067, 0.3894, 0.4294], ["O", "2i", 0.192, 0.3189, 0.8172], ["O", "2i", 0.4428, 0.0728, 0.8026], ["O", "2i", 0.4905, 0.6284, 0.1688], ["N", "2i", 0.1063, 0.9654, 0.1972], ["N", "2i", 0.1595, 0.7675, 0.818], ["N", "2i", 0.3825, 0.255, 0.8172]], "relaxed_in": "r²SCAN+rVV10", "starting_structure": "a measured one from the Crystallography Open Database"}, "values": {"refractive_index_at_long_wavelengths": 1.55, "electronic_permittivity": 2.41, "refractive_index_at_589_nm": 1.57, "refractive_index_at_589_nm_by_polarisation": {"nearly perpendicular to the ab plane": 1.42, "at 40° from a": 1.62, "at 47° from b": 1.65}, "birefringence_at_long_wavelengths": 0.217, "birefringence_at_589_nm": 0.232, "abbe_number": 49, "onset_of_direct_absorption_at_1_per_μm_eV": 6.32, "onset_above_band_gap_eV": 0.69, "onset_of_direct_absorption_at_10_per_μm_eV": 6.41, "direct_absorption_at_589_nm_per_μm": 0, "efficiency_of_an_ideal_solar_cell_0.5_μm_thick_by_direct_absorption_percent": 0.0}, "ground_state": {"method": "r²SCAN+rVV10", "program": "dft", "energy_above_hull_meV_per_atom": 317, "magnetic_order": "none"}, "notes_on_the_results": {"notes": ["Every transition is moved up by 1.50 eV, which makes the least direct gap 5.69 eV, as in HSE06. The band gap in HSE06 is 5.63 eV, and without phonons nothing is absorbed between the two.", "The transition across r²SCAN+rVV10's least direct gap, at a point near k = (0.3, 0.22, −0.01), is forbidden or nearly so: its Kane energy 2|p|²/m is under 0.01 eV. The first transition at that point whose mean Kane energy is 1 eV or more lies 1.22 eV higher.", "Direct absorption that is under 1 per μm, but can still matter in a thick piece, begins at the least direct gap of 5.69 eV.", "Some polarisation reaches 1 per μm at 5.84 eV, but from 5.95 to 6.31 eV none does, and only at 7.04 eV do they all. The first polarisation lies at 37° from c and the last nearly perpendicular to the ab plane, 55° apart. In between, the strongest absorption falls back to 0.00 per μm, at 6.15 eV.", "Up to 13 eV, the mean ε₂, smoothed by 0.1 eV, has 5 peaks, of which the lowest in energy and the most prominent are 0.53 at 6.5 eV, 4.9 at 7.1 eV, 4.1 at 7.4 eV and 1.9 at 9.6 eV.", "A weaker band lies below the main absorption, and the onset at 1 per μm may be either's.", "The remaining notes are on the crystal's structure and ground state.", "Another structure of this formula, a measured one (COD 2001741) in space group P2_1/c, made of separate C₂H₆O₂N₂ molecules, lies 61 meV per atom below the crystal."]}, "run_times": {"this_property": ["HSE06 single point with band energies (36 atoms, 18 k-points, bands at 8 k-points): 19 s on 16 vCPUs (Intel Xeon).", "r²SCAN+rVV10 single point with independent-particle optics (36 atoms, 72 k-points, 36-point k-mesh for the optics, 137 bands, k·p interpolation between the k-points): 31 s on 16 vCPUs (Intel Xeon).", "r²SCAN+rVV10 single point with independent-particle optics (36 atoms, 72 k-points, 1 k-point for the optics, 53 empty bands): 26 s on 16 vCPUs (Intel Xeon).", "Together these used 20 vCPU-minutes."]}}